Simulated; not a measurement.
{"formula": "C8H24N7Ta", "space_group": "C2/m", "property": "electric field gradients and quadrupole couplings", "method": {"name": "r²SCAN+rVV10", "program": "dft", "known_error": "In our tests on 74 crystals, 83 quadrupole couplings of various elements lay typically 10% from the measured ones, and within 25% four times in five, though small ones can be far off."}, "notes": ["The gradients are for atoms at rest. Vzz is the tensor's principal value of largest size. A coupling is the size of eQVzz/h, for the isotope's tabulated quadrupole moment Q (Stone, IAEA, INDC(NDS)-0833, 2021). A site's number counts its element's sites in the structure's order.", "Spin–orbit coupling is left out, which can move the gradients at and beside Ta. In our tests it moved some heavy elements' by next to nothing, and Bi's in Bi₂Se₃ by over half.", "Our tests had no ²H, and no ¹⁴N in a molecule. Where water or a CH₃, NH₃ or NH₄ group turns, a measured coupling is an average, and can be far smaller.", "The remaining notes are on the crystal's structure and ground state.", "r²SCAN makes azides too stable beside N₂. So an azide can seem stable though the real one would release energy by giving off N₂.", "In a crystal of molecules, the gap in r²SCAN+rVV10 was typically 35 to 45% narrower than by G₀W₀ in our tests."], "caution": "Some of these results are doubtful; see the notes after them.", "structure": {"cell": {"a": 10.771, "b": 11.922, "c": 11.049, "beta": 109.25}, "sites": [["Ta", "4i", 0.2453, 0, 0.2115], ["C", "4i", 0.012, 0, 0.327], ["C", "4i", 0.2292, 0, 0.4773], ["C", "8j", 0.0142, 0.3428, 0.7233], ["C", "8j", 0.1891, 0.2746, 0.6561], ["C", "8j", 0.1951, 0.4, 0.0213], ["N", "4g", 0, 0.1197, 0], ["N", "4i", 0.1501, 0, 0.3424], ["N", "4i", 0.3021, 0, 0.0525], ["N", "8j", 0.0837, 0.122, 0.0996], ["N", "8j", 0.1434, 0.3671, 0.7158], ["H", "4i", 0.0471, 0, 0.7743], ["H", "4i", 0.334, 0, 0.4895], ["H", "8j", 0.0166, 0.408, 0.2236], ["H", "8j", 0.0152, 0.0741, 0.6279], ["H", "8j", 0.0125, 0.2621, 0.7708], ["H", "8j", 0.0589, 0.3379, 0.3731], ["H", "8j", 0.1125, 0.4027, 0.0588], ["H", "8j", 0.1144, 0.2512, 0.5647], ["H", "8j", 0.1852, 0.3251, 0.9625], ["H", "8j", 0.2087, 0.1999, 0.7177], ["H", "8j", 0.2084, 0.0741, 0.5268], ["H", "8j", 0.2146, 0.109, 0.8955], ["H", "8j", 0.2204, 0.2032, 0.3617]], "relaxed_in": "r²SCAN+rVV10", "starting_structure": "a measured one from the Crystallography Open Database"}, "values": {"sites": {"Ta": {"Vzz_1e21_V_per_m2": -37.1, "asymmetry": 0.79, "isotope": "181Ta", "quadrupole_coupling_size_MHz": 2847, "highest_NQR_line_MHz": 570}, "C1": {"Vzz_1e21_V_per_m2": 1.98, "asymmetry": 0.2}, "C2": {"Vzz_1e21_V_per_m2": 2.1, "asymmetry": 0.16}, "C3": {"Vzz_1e21_V_per_m2": 2.34, "asymmetry": 0.13}, "C4": {"Vzz_1e21_V_per_m2": 2.31, "asymmetry": 0.27}, "C5": {"Vzz_1e21_V_per_m2": 2.1, "asymmetry": 0.29}, "N1": {"Vzz_1e21_V_per_m2": -0.98, "asymmetry": 0.91, "Vzz_axis": "at 24° to its shortest bond (to N)", "isotope": "14N", "quadrupole_coupling_size_MHz": 0.486, "highest_NQR_line_MHz": 0.475}, "N2": {"Vzz_1e21_V_per_m2": 6.89, "asymmetry": 0.84, "Vzz_axis": "at 37° to its shortest bond (to C)", "isotope": "14N", "quadrupole_coupling_size_MHz": 3.41, "highest_NQR_line_MHz": 3.27}, "N3": {"Vzz_1e21_V_per_m2": 6.4, "asymmetry": 0.71, "Vzz_axis": "along b", "isotope": "14N", "quadrupole_coupling_size_MHz": 3.16, "highest_NQR_line_MHz": 2.93}, "N4": {"Vzz_1e21_V_per_m2": 4.51, "asymmetry": 0.35, "Vzz_axis": "towards a neighbouring N", "isotope": "14N", "quadrupole_coupling_size_MHz": 2.23, "highest_NQR_line_MHz": 1.86}, "N5": {"Vzz_1e21_V_per_m2": -6.6, "asymmetry": 0.98, "isotope": "14N", "quadrupole_coupling_size_MHz": 3.26, "highest_NQR_line_MHz": 3.24}, "H1": {"Vzz_1e21_V_per_m2": 2.82, "asymmetry": 0.06, "isotope": "2H", "quadrupole_coupling_size_MHz": 0.195, "highest_NQR_line_MHz": 0.149}, "H2": {"Vzz_1e21_V_per_m2": 2.74, "asymmetry": 0.07, "isotope": "2H", "quadrupole_coupling_size_MHz": 0.189, "highest_NQR_line_MHz": 0.145}, "H3": {"Vzz_1e21_V_per_m2": 2.8, "asymmetry": 0.06, "isotope": "2H", "quadrupole_coupling_size_MHz": 0.194, "highest_NQR_line_MHz": 0.148}, "H4": {"Vzz_1e21_V_per_m2": 2.66, "asymmetry": 0.06, "isotope": "2H", "quadrupole_coupling_size_MHz": 0.184, "highest_NQR_line_MHz": 0.141}, "H5": {"Vzz_1e21_V_per_m2": 2.62, "asymmetry": 0.06, "isotope": "2H", "quadrupole_coupling_size_MHz": 0.181, "highest_NQR_line_MHz": 0.138}, "H6": {"Vzz_1e21_V_per_m2": 2.69, "asymmetry": 0.06, "isotope": "2H", "quadrupole_coupling_size_MHz": 0.186, "highest_NQR_line_MHz": 0.142}, "H7": {"Vzz_1e21_V_per_m2": 2.68, "asymmetry": 0.05, "isotope": "2H", "quadrupole_coupling_size_MHz": 0.185, "highest_NQR_line_MHz": 0.142}, "H8": {"Vzz_1e21_V_per_m2": 2.67, "asymmetry": 0.06, "isotope": "2H", "quadrupole_coupling_size_MHz": 0.184, "highest_NQR_line_MHz": 0.141}, "H9": {"Vzz_1e21_V_per_m2": 2.8, "asymmetry": 0.06, "isotope": "2H", "quadrupole_coupling_size_MHz": 0.193, "highest_NQR_line_MHz": 0.148}, "H10": {"Vzz_1e21_V_per_m2": 2.68, "asymmetry": 0.06, "isotope": "2H", "quadrupole_coupling_size_MHz": 0.185, "highest_NQR_line_MHz": 0.142}, "H11": {"Vzz_1e21_V_per_m2": 2.68, "asymmetry": 0.06, "isotope": "2H", "quadrupole_coupling_size_MHz": 0.185, "highest_NQR_line_MHz": 0.141}, "H12": {"Vzz_1e21_V_per_m2": 2.66, "asymmetry": 0.06, "isotope": "2H", "quadrupole_coupling_size_MHz": 0.184, "highest_NQR_line_MHz": 0.141}, "H13": {"Vzz_1e21_V_per_m2": 2.79, "asymmetry": 0.06, "isotope": "2H", "quadrupole_coupling_size_MHz": 0.193, "highest_NQR_line_MHz": 0.147}}}, "ground_state": {"method": "r²SCAN+rVV10", "program": "dft", "energy_above_hull_meV_per_atom": 200, "magnetic_order": "none"}, "notes_on_the_results": {"notes": ["By Löwdin's projections, N2's p orbital along the axis of Vzz holds 1.12 electrons, and the two across it 1.47 each on average; N3's p orbital along the axis of Vzz holds 1.12 electrons, and the two across it 1.46 each on average; N5's p orbital along the axis of Vzz holds 1.56 electrons, and the two across it 1.24 each on average. These counts move charge from anions to cations, so they compare only between sites with like neighbours, and to about 0.03 electron. In our tests such counts followed large changes of a gradient, but not always those of about 10%.", "Where the asymmetry is near 1, Vzz's sign and axis say little."]}, "run_times": {"this_property": ["r²SCAN+rVV10 single point with electric field gradients (80 atoms, 75 k-points): 20 s on 16 vCPUs (AMD EPYC).", "r²SCAN+rVV10 single point (80 atoms, 75 k-points): 64 s on 16 vCPUs (Intel Xeon).", "Together these used 22 vCPU-minutes."]}}